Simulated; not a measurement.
{"formula": "LiPuBr6", "space_group": "C2/m", "property": "band gap", "method": {"name": "HSE06, without phonons or spin–orbit coupling", "program": "dft", "known_error": "We have no test on such magnets, and in our tests on four magnetic dioxides of actinides HSE06 missed the measured gap by 0.3 eV on average."}, "notes": ["Whether the gap is direct is judged in the zone of the magnetic cell, which is twice as large as the crystal's primitive cell and folds its bands.", "Spin–orbit coupling, which is left out, splits a partly filled f shell, and may change this gap markedly.", "The remaining notes are on the crystal's structure and ground state.", "A partly filled 5f shell has several states in r²SCAN, and a calculation can end in one that is up to 0.1 eV per atom above the lowest, with another gap and another ranking of the magnetic orders.", "r²SCAN puts the filled 5f levels of plutonium too high and the empty ones too low, so the real gap may be much wider than r²SCAN's, as it was by 1.5 to 2 eV in our tests of three dioxides.", "r²SCAN+rVV10 can choose the wrong magnetic order, or give one to a crystal that really has none."], "caution": "The crystal's structure or ground state is in some doubt; see the notes after the results.", "values": {"band_gap_eV": 1.32, "gap_type": "indirect", "least_direct_gap_eV": 1.38, "band_gap_with_spin_orbit_eV": null}, "structure": {"cell": {"a": 6.747, "b": 11.501, "c": 6.71, "beta": 110.48}, "sites": [["Li", "2a", 0, 0, 0], ["Pu", "2d", 0, 0.5, 0.5], ["Br", "4i", 0.2577, 0, 0.7381], ["Br", "8j", 0.2501, 0.1624, 0.2453]], "relaxed_in": "r²SCAN+rVV10", "starting_structure": "a calculated one from the Alexandria database"}, "ground_state": {"method": "r²SCAN+rVV10", "program": "dft", "energy_above_hull_meV_per_atom": 84, "band_gap_eV": 0.74, "band_gap_with_spin_orbit_eV": 0.78, "magnetic_order": "antiferromagnetic"}, "notes_on_the_results": {"notes": ["HSE06 with spin–orbit coupling isn't set up here for magnets. The change that the coupling makes in r²SCAN+rVV10 would leave a gap of 1.36 eV, but what it does to this partly filled shell there needn't hold in HSE06.", "The remaining notes are on the crystal's structure and ground state.", "The ground state's moments on plutonium are the spins alone, without the orbital moments that spin–orbit coupling brings. The real moments on plutonium, and their order, may be quite different, or they may vanish."]}, "run_times": {"this_property": ["HSE06 single point with band energies (16 atoms, 18 k-points, bands at 7 k-points, spin-polarised): 35 min on 16 vCPUs (Intel Xeon).", "PBEsol+U single point, 2 runs (16 atoms, 8 k-points, spin-polarised): 14 to 38 s each on 4 vCPUs.", "PBEsol+U search for the lowest filling of the orbitals (16 atoms, 8 k-points, spin-polarised, light settings): 4.0 min on 4 vCPUs (Intel Xeon).", "HSE06 single point with band energies, with its SCF unconverged, 2 runs (16 atoms, 18 k-points, bands at 7 k-points, spin-polarised): 95 s to 4.1 min each on 16 vCPUs (Intel Xeon).", "Together these used 11 vCPU-hours."]}}